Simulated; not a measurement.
{"molecule": "ZrCl2Br", "what": "The cross section and rate for the ionisation of bromodichlorozirconium by electrons, with its polarisability, in the gas", "formula": "BrCl2Zr", "about": "Each species is calculated as one molecule in vacuum, in its lowest form found. Molecules are chosen to fill series, and some have never been made.", "series": ["The ions of MCl2Br, in the gas", "The ions of ZrCl2X, in the gas", "The ions of ZrClₙBr, in the gas", "The ions of ZrCl₃₋ₙBrₙ, in the gas", "The ions of ZrCl2Brₙ, in the gas"], "method": {"structure": "The lowest form found of the neutral, a doublet, from starts that the learned potential OrbMol-v2 proposed. It was relaxed in ωB97X-D3(BJ), in PySCF.", "cross_section": "The binary-encounter-Bethe (BEB) model of Kim and Rudd (Phys. Rev. A 50, 3954), a formula with no fitted constant, on the binding and kinetic energies of Hartree–Fock orbitals from PySCF 2.15.1. Those are in def2-TZVP. The level with the largest share (99%) of the orbital that ωB97X-D3(BJ)'s ion lacks is moved to ωB97M-V's vertical ionisation energy, as is any that lies above that, and the others keep Hartree–Fock's energies, which are often too deep. The rates depend strongly on those levels, so they're rougher than the peak. It's the total over all the ions that a collision gives, but leaves out excitation followed by autoionisation. Orbitals of like energies are listed together. Atoms beyond Ne have that basis uncontracted, and SBKJC core potentials, after Huo and Kim (Chem. Phys. Lett. 319, 576). Ionisation from those cores is left out.", "on_G₀W₀'s_levels": "The same sum, on ωB97X-D3(BJ)'s orbitals in that basis, with their binding energies from PySCF's G₀W₀ (density-fitted, by analytic continuation), and with no level moved. Each estimates a band of the photoelectron spectrum, without spin–orbit coupling, though beyond about 20 eV a real band often breaks up into satellites. Levels that DFT puts deeper than 40 eV only keep DFT's energies, and are marked so. A level's make-up is Löwdin's, in the free atoms' orbitals. Each spin has levels of its own, which only roughly stand for the ion's multiplets.", "dipole_and_polarisability": "ωB97M-V without its VV10 term, in PySCF, with all electrons in x2c-TZVPPall and diffuse functions. The polarisability is the electronic part alone, from the dipole in small static fields."}, "checks_against_measurements": ["On 1 measured peak cross section of a transition metal's compound, BEB on Hartree–Fock's levels is off by 0.30 Å² (2.0%), but that is too few to judge. BEB on G₀W₀'s levels is off by 9.7%.", "The rates, and the cross sections away from the peak, aren't checked.", "On 23 measured first photoelectron bands of transition metals' compounds (mostly closed shells), G₀W₀ is off by a mean of 0.25 eV (2.6%) and at most 0.7 eV, which passes the limit of 5% that was set beforehand. Their deeper levels aren't checked.", "On 16 measured polarisabilities (of hydrides, halides, three metallocenes and OsO4), ωB97M-V is off by a mean of 0.31 Å³ (3.6%), which passes the limit of 6% that was set beforehand, as do its trends. It had no case like this one, so this counts as unchecked."], "vertical_ionisation_energy_eV": {"ωB97M-V": 8.03, "PBE0-D3(BJ)": 7.98, "r²SCAN-D4": 7.92, "B2GP-PLYP-D3(BJ)": 7.94, "CCSD(T)": 8.0}, "Hartree–Fock_orbitals_[binding_eV,kinetic_eV,electrons]": [[9.7, 32.3, 1, "moved to the ionisation energy"], [11.9, 17.7, 4], [12.9, 22.4, 4], [13.2, 22.2, 4], [13.7, 21.6, 2], [14.1, 26.0, 2], [14.6, 24.6, 2], [27.9, 14.5, 2], [29.3, 16.0, 4], [41.7, 42.1, 1], [43.3, 40.1, 4], [43.9, 40.6, 1], [70.5, 27.7, 2]], "BEB_cross_section_Å²": {"10 eV": 0.223, "12 eV": 0.449, "15 eV": 2.22, "20 eV": 5.93, "30 eV": 10.3, "50 eV": 13.4, "70 eV": 13.9, "100 eV": 13.3, "200 eV": 10.2, "500 eV": 5.86, "1000 eV": 3.52}, "its_peak": {"eV": 68, "Å²": 13.9}, "BEB_rate_coefficient_for_Maxwellian_electrons_m³_per_s": {"kT = 2 eV": {"value": 4.1e-16, "with_the_methods'_highest_and_lowest_ionisation_energies": [4.1e-16, 4.2e-16]}, "kT = 3 eV": {"value": 3.2e-15, "with_the_methods'_highest_and_lowest_ionisation_energies": [3.2e-15, 3.2e-15]}, "kT = 5 eV": {"value": 2.1e-14, "with_the_methods'_highest_and_lowest_ionisation_energies": [2.1e-14, 2.1e-14]}, "kT = 10 eV": {"value": 1e-13, "with_the_methods'_highest_and_lowest_ionisation_energies": [1e-13, 1e-13]}}, "on_G₀W₀'s_levels": {"G₀W₀_levels_[binding_eV,kinetic_eV,electrons,make-up]": [[8.1, 31.6, 1, "73% Zr 4d, 21% Zr 5s"], [11.4, 18.3, 4, "86% Br 4p"], [12.1, 22.5, 2, "52% Br 4p, 44% Cl 3p"], [12.3, 22.7, 4, "92% Cl 3p"], [12.6, 22.6, 2, "88% Cl 3p"], [12.9, 22.0, 2, "50% Cl 3p, 29% Br 4p"], [13.2, 26.2, 2, "76% Cl 3p"], [13.6, 24.7, 2, "80% Cl 3p"], [23.8, 14.8, 2, "89% Br 4s"], [24.7, 16.0, 4, "88% Cl 3s"], [38.0, 40.6, 3, "98% Zr 4p"], [38.7, 40.4, 3, "98% Zr 4p"], [62.3, 27.9, 2, "98% Zr 4s", "DFT's"]], "BEB_cross_section_Å²": {"10 eV": 0.209, "12 eV": 0.572, "15 eV": 3.05, "20 eV": 7.07, "30 eV": 11.8, "50 eV": 15.2, "70 eV": 15.6, "100 eV": 14.7, "200 eV": 11.2, "500 eV": 6.39, "1000 eV": 3.82}, "its_peak": {"eV": 66, "Å²": 15.6}, "BEB_rate_coefficient_for_Maxwellian_electrons_m³_per_s": {"kT = 2 eV": 5e-16, "kT = 3 eV": 3.9e-15, "kT = 5 eV": 2.5e-14, "kT = 10 eV": 1.2e-13}, "agreement": "Its first level, at 8.12 eV, is 1% above ωB97M-V's vertical ionisation energy. Its peak is 12% above that on Hartree–Fock's levels, and its rate at kT = 3 eV is 24% above theirs."}, "in_ωB97M-V": {"dipole_moment_D": 0.03, "mean_polarisability_Å³": 13.8}, "atoms_in_ωB97X-D3(BJ)_Å": "Zr 0.000 0.000 0.000; Cl 1.101 -1.380 -1.517; Cl 0.055 2.309 -0.288; Br -1.224 -0.985 1.911", "run_times": ["ωB97X-D3(BJ) relaxations of a neutral species, with its vibrations, and its single points in four functionals and with spin–orbit coupling, and its ions at that structure, its Hartree–Fock orbitals and its dipole in small fields, in PySCF (4 atoms): 537 s on 4 vCPUs (AMD EPYC).", "ωB97X-D3(BJ) single points of a neutral and its cation, with the neutral's Hartree–Fock orbitals and G0W0 levels, in PySCF (4 atoms): 101 s on 4 vCPUs (Intel Xeon)."]}